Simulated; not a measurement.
{"formula": "SnO2", "space_group": "Pbcn", "property": "point defect", "of": {"defect": "interstitial Sn"}, "method": {"name": "r²SCAN supercell at one k-point, searched from several starting structures in PBEsol, relaxed in VASP, given its energies by single points in our DFT code, corrected for its size, and set against HSE06's band edges", "program": "VASP 6.6.1 for the supercells' structures, with our DFT code for their energies, our DFT code for the band edges and the permittivity, and pydefect 0.10.1 for the correction", "known_error": "This sort of defect wasn't checked systematically, but donors' levels deeper than 0.1 eV were 0.4 eV from measured ones on average, and anion vacancies' 0.6 eV; formation energies were 0.5 eV off for Schottky and Frenkel pairs, nearly all in halides, and a like calculation of neutral oxygen vacancies was 0.8 eV off. All those tests but the oxygen vacancies' had VASP's energies for the supercells, and not our DFT code's. The cells weren't relaxed again in our DFT code, which would usually change the energies only slightly."}, "notes": ["Charges from +4 to 0 were calculated, in a supercell of 96 atoms whose images lie 11.1 Å apart. There, at one mean-value k-point, away from Γ, VASP relaxed 20 defect structures with PBEsol, and then, with r²SCAN, the best at each charge that the defect held. A relaxation stops, often at its first step in the second functional, once it is predicted to gain under 4 meV more in the first or 8 meV in the second, and that gain is counted. One that runs out of steps may have up to 50 meV left. The size correction (after Kumagai and Oba) uses a static permittivity of 11.4 to 12.0 by axis.", "The remaining notes are on the crystal's structure and ground state.", "The gap of an oxide of Zn, Cd, In or tetravalent Sn in r²SCAN is often half the real one."], "caution": "Some of these results are doubtful; see the notes after them.", "values": {"host_band_gap_eV": 3.13, "stable_charges": [4, 3], "further_charges_may_be_stable": true, "transition_levels": [{"charges": "+4/+3", "above_valence_band_eV": null, "below_conduction_band_eV": null}], "formation_energy_with_fermi_level_at_valence_band_top_eV": {"+4": -6.99, "+3": null}, "formation_energy_with_fermi_level_in_mid_gap_eV": -0.72, "growth_for_these_energies": {"favours_the_defect": "most", "chemical_potentials_from_elements_at_0_K_eV": {"Sn": 0.0}, "in_equilibrium_with": ["elemental Sn"]}, "opposite_growth": {"chemical_potentials_from_elements_at_0_K_eV": {"Sn": -3.36}, "in_equilibrium_with": ["O₂ gas at 1000 K and 1 bar"], "adds_to_formation_energy_eV": 3.36}}, "structure": {"cell": {"a": 4.731, "b": 5.745, "c": 5.239}, "sites": [["Sn", "4c", 0, 0.1651, 0.25], ["O", "8d", 0.2298, 0.1077, 0.5789]], "relaxed_in": "r²SCAN", "starting_structure": "a calculated one from the Open Quantum Materials Database"}, "ground_state": {"method": "r²SCAN", "program": "our DFT code", "energy_above_hull_meV_per_atom": 17, "magnetic_order": "none"}, "notes_on_the_results": {"notes": ["Aligned by the mean electrostatic potential, HSE06's valence-band top lies 0.89 eV below r²SCAN's, and its conduction-band bottom 0.14 eV above r²SCAN's, whose gap is 2.10 eV with the supercell's settings. These values leave out spin–orbit coupling, which hardly changes the ground state's gap. Unless it is said below, a deep level stays put while those edges move, so its depth changes by that edge's shift.", "The formation energies and levels are from single points in our DFT code with r²SCAN, at the same k-point, on the structures that VASP relaxed: the perfect cell's and the defect's at charges of +4 and +1. The elements' energies are our DFT code's too, as the chemical potentials are. The structures, the spins, the orbitals that decide which states count and the band masses are VASP's. So are r²SCAN's own gap and band edges above. Any other structure's energy is VASP's, plus the two codes' difference at the nearest of those charges.", "The level (+4/+3) isn't settled: at a charge of +3, no state was found that holds its electron, but with a calculated band mass of 0.21 free-electron masses that would be bound too tightly for a hydrogen-like model. It isn't known whether the defect can turn negative.", "At a charge of +4, it has 6 O at 1.99 to 2.05 Å.", "These further numbers aren't settled. A state at a charge of 0 isn't counted, since some of the charge is in a band. If it is counted, then by r²SCAN's own states, at +4, +1 and 0, (+1/0) lies 0.66 eV inside the conduction band. A carrier in a wide orbital is counted from its band edge there, and moves with it from r²SCAN to HSE06. The energy of so spread an electron depends on the cell. At its one k-point, the perfect crystal's lowest empty level lies 0.77 eV above the conduction-band bottom. With a calculated band mass of 0.21 free-electron masses, a hydrogen-like model would bind the electron at a charge of +3 by roughly 0.34 eV, though it doesn't hold for so tight an orbit.", "Whether a charge more negative than +3 is stable isn't known, since that turns on an energy that this method can't give.", "These numbers aren't settled, and are only for information. With the Fermi level at the valence-band top, the formation energy came out at −4.11 eV or less at a charge of +3, −1.17 eV or less at +2, 1.88 eV or less at +1 and 4.99 eV or less at 0. A bound isn't a run's energy, but that of the next charge with a weakly bound carrier added.", "O₂ is taken as no richer than at 1000 K and 1 bar, and all else is at 0 K. With the Fermi level less than 1.75 eV above the valence-band top its energy is below zero, so it would form until it had pushed the Fermi level back.", "The size correction reaches 3.6 eV, so the energy at a charge of +4 is less sure. Only the nearest neighbours are listed, so longer bonds may be left out. HSE06 often makes so wide a gap too narrow, by a few tenths of an eV or, in the widest, by over 2 eV, so levels may lie further from one edge or both than is given, and one just inside the true gap may be missed. The edges' error also passes into the formation energies of charged states, and of those with a shallow or localised carrier.", "The remaining notes are on the crystal's structure and ground state.", "The crystal lies 17 meV per atom above another structure of this formula, one from the Materials Project in space group P4_2/mnm."]}, "run_times": {"this_property": ["Our DFT code, r²SCAN single point, 4 runs: from 7 s (12 atoms, 72 k-points) to 2.1 min (97 atoms, 1 k-point, spin-polarised, charged cell) on 4 vCPUs (Intel Xeon), summing to 3.9 min.", "Our DFT code, HSE06 single point with band energies (12 atoms, 64 k-points, bands at 2 k-points): 21 s on 16 vCPUs (Intel Xeon 6975P-C).", "Our DFT code, r²SCAN single point with band energies (12 atoms, 128 k-points, bands at 4 k-points): 5 s on 4 vCPUs (AMD EPYC).", "Our DFT code, r²SCAN DFPT Γ-point phonons, permittivity and Born charges with their ground state (12 atoms, 120 k-points, further k-points of its own for the field's response): 2.6 min on 4 vCPUs (Intel Xeon 6975P-C).", "pydefect, finite-size charge corrections, 17 runs: 2 to 5 s each on 4 vCPUs (Intel Xeon), summing to 47 s.", "Its runs, timed or not, include those on the perfect crystal, and any on an element, but not those behind its hull of competing phases."]}}